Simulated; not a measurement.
{"formula": "Na2MgCrH6", "space_group": "P4/mmm", "property": "orbital make-up of the electronic states", "method": {"name": "r²SCAN, with Löwdin's projections of the states", "program": "our DFT code", "known_error": "In our tests on 61 crystals, our DFT code and VASP agreed within 0.05 eV on a centre and 1 point on a share nine times in ten, but another choice of orbitals often changes a share by 10 to 60% of itself, and typically moves a centre by 0.1 eV, or by 0.3 for an early metal's d and 0.7 for a metal's p."}, "notes": ["Our DFT code projects the states on free atoms' orbitals, made orthogonal by Löwdin's method, and our own script averages over energy, so counts and shares are approximate.", "A shell's centre is the mean energy of the middle 80% of its filled states, over all its element's atoms, and its marks are the means around their 10% and 90% points. Its count includes its share of the bonds, so a formally empty shell has one too.", "Energies are from the Fermi level, and states are counted down to −12 eV, or −17 for Cr 3d. A shell may have gaps between its marks, so its centre is a mean and needn't be a level. Weight in a distant band can pull a mark far out, and the centre too.", "Densities of states are of both spins, and are converged to about 5%, except beside narrow peaks and in dips. Those at the Fermi level are averaged over about 0.1 eV, so beside a steep edge they take in its tail.", "The rest of the states lies in shells that aren't named, such as most elements' outer s, or in no orbital, as between the atoms. Most metals' empty p shells aren't projected on, so their neighbours' counts and shares take in part of that weight.", "The remaining notes are on the crystal's structure and ground state.", "r²SCAN can give a metal moments that are too large, or that the real one lacks, and can choose the wrong order.", "r²SCAN puts the magnetic metals Cr, Fe and Co too low in energy beside many of their compounds, so this crystal's energy above the hull may be too high."], "caution": "The crystal's structure or ground state is in some doubt; see the notes after the results.", "structure": {"cell": {"a": 3.782, "c": 7.397}, "sites": [["Na", "2g", 0, 0, 0.2622], ["Mg", "1c", 0.5, 0.5, 0], ["Cr", "1d", 0.5, 0.5, 0.5], ["H", "2e", 0, 0.5, 0.5], ["H", "2f", 0, 0.5, 0], ["H", "2h", 0.5, 0.5, 0.2613]], "relaxed_in": "r²SCAN", "starting_structure": "a calculated one, made by putting other elements into a structure from the Materials Project or the Crystallography Open Database and relaxing it with the learned potential PET-OMat"}, "values": {"filled_shells": {"Cr 3d": {"electrons_per_atom": 4.9, "centre_eV": -3.06, "lower_mark_eV": -5.5, "upper_mark_eV": -1.4}, "H 1s": {"electrons_per_atom": 1.5, "centre_eV": -5.37, "lower_mark_eV": -7.6, "upper_mark_eV": -3.9}}, "states_at_the_fermi_level_per_eV_per_atom": 0.067, "mean_states_per_eV_per_atom_in_ranges_from_the_fermi_level": {"−1.5 to 0 eV": 0.061, "−0.3 to 0 eV": 0.063, "0 to 0.3 eV": 0.12, "0 to 1.5 eV": 0.18}, "shares_at_the_fermi_level_percent": {"Cr 3d": 58, "H 1s": 20, "the rest": 22}, "states_at_the_fermi_level_per_eV_per_atom_of_its_element": {"Cr 3d": 0.39, "H 1s": 0.022}}, "ground_state": {"method": "r²SCAN", "program": "our DFT code", "energy_above_hull_meV_per_atom": 38, "magnetic_order": "antiferromagnetic", "kind_of_order_is_decided_in_this_method": false}, "notes_on_the_results": {"notes": ["Within 1.5 eV of the Fermi level the density of states, per eV and atom and averaged over about 0.1 eV, is highest (0.25) at +0.65 eV. Within 1.5 eV of the Fermi level it is lowest (0.046) at −0.70 eV.", "The remaining notes are on the crystal's structure and ground state.", "The magnetic order is undecided, since the lowest states are too close to rank with confidence."]}, "run_times": {"this_property": ["Our DFT code, r²SCAN single point with density of states (20 atoms, 243 k-points, 1,445-point k-mesh for the density of states, spin-polarised): 29 s on 16 vCPUs (Intel Xeon)."]}}